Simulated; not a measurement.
{"formula": "Li2TiGeO5", "space_group": "P4/nmm", "property": "relaxed structure and ground state", "method": {"name": "PBE+D3", "program": "dft", "in_general": "The crystal is relaxed with density functional theory in a plane-wave PAW code, using PBE+D3, with spin. That is PBE, a GGA functional, with the D3(BJ) correction for dispersion forces. DFT starts from a learned potential's guess (PET-MAD or PET-OMat) where that lies near the starting structure, and from the starting structure too where the guess goes far. A few collinear magnetic orders are tried wherever a moment survives, and the relaxation keeps the starting symmetry unless such an order lowers it. All this is at 0 K, for perfectly ordered crystals, without zero-point energy, spin–orbit coupling or a Hubbard U."}, "values": {"volume_Å3_per_atom": 10.78, "density_g_per_cm3": 3.67, "formation_energy_eV_per_atom": -2.38, "band_gap_eV": 3.63, "least_direct_gap_eV": 3.87, "magnetic_order": "none"}, "structure": {"origin_choice": 2, "cell": {"a": 6.623, "c": 4.424}, "sites": [["Li", "4d", 0, 0, 0], ["Ti", "2c", 0.25, 0.25, 0.3906], ["Ge", "2b", 0.75, 0.25, 0.5], ["O", "2c", 0.25, 0.25, 0.7765], ["O", "8i", 0.25, 0.5361, 0.2622]], "relaxed_in": "PBE+D3", "starting_structure": "a calculated one from the Materials Project", "before_relaxation": {"space_group": "P4/nmm", "origin_choice": 2, "cell": {"a": 6.659, "c": 4.553}, "sites": [["Li", "4d", 0, 0, 0], ["Ti", "2c", 0.25, 0.25, 0.3956], ["Ge", "2b", 0.75, 0.25, 0.5], ["O", "2c", 0.25, 0.25, 0.7726], ["O", "8i", 0.25, 0.5364, 0.2685]]}}, "notes_on_the_results": {"notes": ["Relaxed Li₂TiGeO₅: space group P4/nmm, 18 atoms in the primitive cell, 10.78 Å³ per atom, 3.67 g/cm³", "Neighbours: Li has 6 O (4 at 2.04 and 2 at 2.54 Å). Ti has 5 O (1 at 1.71 and 4 at 1.98 Å) [TiO₅ square pyramid]. Ge has 4 O at 1.76 Å [GeO₄ tetrahedron]. O1 has 1 Ti at 1.71 Å and 4 Li at 2.54 Å. O2 has 1 Ge at 1.76 Å, 1 Ti at 1.98 Å and 2 Li at 2.04 Å. The shortest Li–Ti distance is 2.91 Å, Li–Ge 3.22 Å, Li–Li 3.31 Å and Ti–Ge 3.35 Å.", "Formation energy: −2.380 eV per atom, from bcc Li (space group Im-3m), ω-Ti (space group P6/mmm; PBE+D3 puts this form 15 meV per atom lower than hcp Ti), Ge (space group Fd-3m) and O₂ molecules.", "Magnetism: no moments survive from a start with parallel spins.", "Band gap (PBE+D3): 3.63 eV, indirect, from Γ to M. The least direct gap is 3.87 eV, at Γ."]}, "run_times": {"this_calculation": ["PBE+D3 single point, 2 runs (18 atoms): 9 s (192 k-points) and 10 s (48 k-points, spin-polarised) on 4 vCPUs (Intel Xeon).", "PBE+D3 relaxation (18 atoms, 48 k-points, 7 steps): 14 s on 4 vCPUs (Intel Xeon).", "PBE+D3 single point with band energies, 3 runs (18 atoms, 48 k-points): from 9 s (bands at 60 k-points) to 12 s (bands at 6 k-points) on 4 vCPUs (Intel Xeon), summing to 30 s.", "s-dftd3, D3 dispersion energies at several volumes (18 atoms): 1 s on 4 vCPUs (AMD EPYC).", "Together these used 4.3 vCPU-minutes."]}}